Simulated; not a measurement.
{"formula": "Ba3CeTh2N6", "space_group": "C2/m", "property": "electric field gradients and quadrupole couplings", "method": {"name": "r²SCAN", "program": "dft", "known_error": "In our tests on 74 crystals, 83 quadrupole couplings of various elements lay typically 10% from the measured ones, and within 25% four times in five, though small ones can be far off."}, "notes": ["The gradients are for atoms at rest. Vzz is the tensor's principal value of largest size. A coupling is the size of eQVzz/h, for the isotope's tabulated quadrupole moment Q (Stone, IAEA, INDC(NDS)-0833, 2021). A site's number counts its element's sites in the structure's order.", "Spin–orbit coupling is left out, which can move the gradients at and beside Ce and Th. In our tests it moved some heavy elements' by next to nothing, and Bi's in Bi₂Se₃ by over half.", "We haven't compared a gradient at Th with measurement, so the known error doesn't cover it.", "The remaining notes are on the crystal's structure and ground state.", "The ground state's two gaps alone don't show whether spin–orbit coupling has inverted the bands.", "With spin–orbit coupling a gap in r²SCAN is usually too narrow, unless the bands are inverted, so it needn't be nearer the real one than the gap without."], "caution": "The crystal's structure or ground state is in some doubt; see the notes after the results.", "structure": {"cell": {"a": 6.49, "b": 11.243, "c": 6.774, "beta": 108.59}, "sites": [["Ba", "2a", 0, 0, 0], ["Ba", "4g", 0, 0.3355, 0], ["Ce", "2d", 0, 0.5, 0.5], ["Th", "4h", 0, 0.1669, 0.5], ["N", "4i", 0.2349, 0, 0.6939], ["N", "8j", 0.2293, 0.3351, 0.6942]], "relaxed_in": "r²SCAN", "starting_structure": "a calculated one from the Alexandria database"}, "values": {"sites": {"Ba1": {"Vzz_1e21_V_per_m2": -20.8, "asymmetry": 0.06, "isotope": "137Ba", "quadrupole_coupling_size_MHz": 119, "highest_NQR_line_MHz": 59.4}, "Ba2": {"Vzz_1e21_V_per_m2": -20.8, "asymmetry": 0.04, "isotope": "137Ba", "quadrupole_coupling_size_MHz": 119, "highest_NQR_line_MHz": 59.3}, "Ce": {"Vzz_1e21_V_per_m2": null}, "Th": {"Vzz_1e21_V_per_m2": 42.7, "asymmetry": 0.0, "isotope": "229Th", "quadrupole_coupling_size_MHz": 3208, "highest_NQR_line_MHz": 962}, "N1": {"Vzz_1e21_V_per_m2": 1.04, "asymmetry": 0.33, "Vzz_axis": "at 36° to its shortest bond (to Ce)", "isotope": "14N", "quadrupole_coupling_size_MHz": 0.514, "highest_NQR_line_MHz": 0.428}, "N2": {"Vzz_1e21_V_per_m2": 1.1, "asymmetry": 0.34, "Vzz_axis": "at 36° to its shortest bond (to Ce)", "isotope": "14N", "quadrupole_coupling_size_MHz": 0.546, "highest_NQR_line_MHz": 0.456}}}, "ground_state": {"method": "r²SCAN", "program": "dft", "energy_above_hull_meV_per_atom": 33, "magnetic_order": "none"}, "notes_on_the_results": {"notes": ["In 10²¹ V/m², Vzz comes out as +16.8 (asymmetry 0.00) at Ce. That isn't given as a value, since the f shell may be partly filled, and this calculation can't be relied on for which of its orbitals are filled.", "By Löwdin's projections, N1's p orbital along the axis of Vzz holds 1.35 electrons, and the two across it 1.39 each on average; N2's p orbital along the axis of Vzz holds 1.35 electrons, and the two across it 1.39 each on average. These counts move charge from anions to cations, so they compare only between sites with like neighbours, and to about 0.03 electron. In our tests an imbalance of under 0.2 electron followed the gradient poorly.", "The remaining notes are on the crystal's structure and ground state.", "In r²SCAN, a gap as narrow as this crystal's is often half the real one, or less."]}, "run_times": {"this_property": ["r²SCAN single point with electric field gradients (12 atoms, 180 k-points): 37 s on 4 vCPUs (Intel Xeon).", "r²SCAN single point (12 atoms, 180 k-points): 63 s on 4 vCPUs (Intel Xeon).", "Together these used 6.7 vCPU-minutes."]}}